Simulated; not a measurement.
{"material": "amorphous Si₇₁P₁₈Y₁₁ oxide", "nominal_atomic_percent": {"O": 67.05, "P": 5.93, "Si": 23.39, "Y": 3.62}, "how_its_cells_were_made": "The learned potential PET-MAD-S 1.6 cooled 6 melts of about 101 atoms (starting temperature 4100 to 4400 K) at 90 to 98 K/ps, with its pressure corrected to DFT's, to 45% of their starting temperature, and then to 300 K in a few ps. VASP, in r²SCAN+rVV10 without spin, then relaxed each glass's atoms and volume at 0 K. Springs kept the hot anions from pairing. So fast a quench leaves more disorder than a real glass has, and the composition may really crystallise or unmix.", "cells": 6, "density": {"method": "The volume that VASP's r²SCAN+rVV10 gave after the learned potential's quench.", "known_error": "It was 4% from the measured density (root mean square) in 45 oxide glasses and dense films.", "g_per_cm3": 2.62}, "thermal_conductivity": {"method": "Calculated by the harmonic theory of Allen and Feldman, in r²SCAN+rVV10 without spin, by our plane-wave PAW DFT code. That relaxed each cell's atoms again at its volume, to 0.003 eV/Å, and found its force constants by perturbation theory, at 500 eV and Γ. They were interpolated to 4×4×4 wavevectors, with the long-ranged forces of the Born charges. A mode's diffusivity sums its couplings to the others by the heat flux, and we gave that sum's delta function a Gaussian's standard deviation of 1.4 to 1.5 meV, which is four spacings of the lower half of the modes. The modes have Bose–Einstein statistics, and the structure is frozen at every temperature. Anharmonicity, the long free paths of sound waves, any electrons' heat and a film's interfaces are left out.", "known_error": "It usually reads low, and it failed its check on films. For about 55 bulk oxide glasses at room temperature, it gave a median 0.8 of the measured value, and 0.65 to 1.1 for eight in ten. About a quarter of those were measured as diffusivities, which we multiplied by our own heat capacities. For 19 oxide and nitride films the median was 0.8 too, but that range was 0.5 to 1.6, and it predicted the changes between one laboratory's films no better than assuming none. In–Zn and In–Ga–Zn oxides read 0.45 to 0.75, and no oxide of Hf or Zr could be checked. Other temperatures are nearly unchecked, and the cold values can be much lower still, as Si₃N₄'s was at 100 K.", "numerical_tests": "In tests on three to fourteen oxide cells each, other k-points, a higher cutoff or HSE06 moved the value at 300 K by under 2%. Twice the atoms moved Al₂O₃'s by 2%, and SiO₂'s by −1 ± 8%. VASP's force constants, with our own sum, agreed within 3% in two cells.", "at_300_k_w_per_m_k": 0.756, "its_standard_error_over_the_cells": 0.02, "by_cell_at_300_k_w_per_m_k": {"1": 0.681, "2": 0.812, "3": 0.774, "4": 0.763, "5": 0.768, "6": 0.738}, "thermal_diffusivity_at_300_k_mm2_per_s": 0.427, "by_temperature_w_per_m_k": {"100 K": 0.399, "150 K": 0.536, "200 K": 0.631, "250 K": 0.702, "300 K": 0.756, "400 K": 0.833, "500 K": 0.883, "600 K": 0.917}}, "minimum_thermal_conductivity": {"method": "Cahill and Pohl's formula, for comparison, with the speeds of sound from Voigt's averages of VASP's r²SCAN+rVV10 elastic constants. For those a learned potential proposed how the ions follow a strain.", "known_error": "For about 75 oxides and nitrides, the value at 300 K was a median 1.0 times the measured one, and 0.7 to 1.6 for eight in ten. Such cells' Young's moduli average about a fifth under the measured ones, so the speeds are probably a tenth low.", "longitudinal_and_transverse_speeds_km_per_s": [5.25, 3.08], "at_300_k_w_per_m_k": 0.96, "at_high_temperature_w_per_m_k": 1.1}, "thermodynamics": {"method": "Our harmonic sums over the same r²SCAN+rVV10 modes of our DFT code, at constant volume.", "known_error": "They weren't checked against measurements. They leave out anharmonicity, expansion, the glass transition and the configurational entropy.", "heat_capacity_j_per_g_k": {"100 K": 0.256, "150 K": 0.392, "200 K": 0.505, "250 K": 0.599, "300 K": 0.677, "400 K": 0.797, "500 K": 0.88, "600 K": 0.937}, "vibrational_entropy_at_300_k_j_per_k_and_mole_of_atoms": 15.1, "zero_point_energy_mev_per_atom": 101.0}, "vibrations": {"method": "Our sums over the same harmonic r²SCAN+rVV10 modes and Allen–Feldman diffusivities of our DFT code, with the cells pooled. A participation ratio is 1 where all atoms share a mode's energy equally.", "known_error": "They weren't checked against measurements. In four cells of various glasses, VASP's wavenumbers agreed within about 5 cm⁻¹ (root mean square). So small a cell describes the lowest band poorly, and overstates a localised mode's participation ratio.", "columns": ["per cent of the modes", "their mean diffusivity in mm²/s", "per cent of the conductivity at 300 K", "their mean participation ratio at Γ", "per cent of the infrared intensity at Γ, by the Born charges of every cell"], "by_wavenumber_per_cm": {"0 to 100": [7.3, 0.8, 22.3, 0.42, 0.2], "100 to 200": [12.3, 0.613, 28.0, 0.44, 0.9], "200 to 300": [11.8, 0.438, 17.8, 0.45, 1.8], "300 to 400": [12.6, 0.335, 13.0, 0.45, 4.0], "400 to 500": [11.8, 0.269, 8.5, 0.43, 11.5], "500 to 600": [6.8, 0.199, 3.1, 0.33, 3.5], "600 to 700": [4.4, 0.265, 2.1, 0.34, 2.3], "700 to 800": [6.2, 0.258, 2.3, 0.28, 3.8], "800 to 900": [4.4, 0.14, 0.8, 0.2, 3.2], "900 to 1000": [3.0, 0.059, 0.1, 0.07, 11.3], "1000 to 1100": [8.4, 0.178, 0.9, 0.21, 36.9], "1100 to 1200": [7.1, 0.259, 0.9, 0.23, 14.4], "1200 to 1300": [3.1, 0.23, 0.3, 0.11, 5.1], "1300 to 1400": [0.6, 0.032, 0.0, 0.02, 1.1]}}, "dielectric_response": {"method": "Perturbation theory in r²SCAN+rVV10 by our DFT code, on a shifted 2×2×2 mesh, with the ions' part from the harmonic modes at Γ. One soft mode can dominate that part in a cell, so these are medians over every cell.", "known_error": "These weren't themselves checked against measurements. In 356 oxide cells both constants were a median 2% above those of a method in VASP, whose static constant erred by about 25% against measured oxides. That one was 1.6 to 1.8 times too high for five of nine films with much La or Zr, and only 0.4 to 0.6 of the four highest measured constants, those of Nb₂O₅, SrTa₂O₆, LaLuO₃ and a bismuth borate.", "electronic_dielectric_constant": 2.34, "static_dielectric_constant": 5.05, "mean_born_charges_e": {"O": -1.65, "P": 3.54, "Si": 3.28, "Y": 3.53}}, "run_times": ["r²SCAN+rVV10 relaxation, perturbation theory with a field and Allen–Feldman sums in our DFT code, 6 runs (98 to 103 atoms): 420 to 470 s each on 16 vCPUs (AMD EPYC)."]}